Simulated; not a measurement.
{"formula": "GaGeTe", "space_group": "R-3m", "property": "point defect", "of": {"defect": "Br on Te's site"}, "method": {"name": "r²SCAN+rVV10 supercell at one k-point, searched from several starting structures in PBEsol, corrected for its size, and set against HSE06's band edges", "program": "VASP 6.6.1, with our DFT code for the band edges and the permittivity, and pydefect 0.10.1 for the correction", "known_error": "Twenty donors' levels were 0.15 eV from measured ones on average, but the seven deeper than 0.1 eV were 0.4 off and the worst 1.4; formation energies were 0.5 eV off for Schottky and Frenkel pairs, nearly all in halides, and a like calculation of neutral oxygen vacancies was 0.8 eV off."}, "notes": ["Br₂ is taken as no richer than at 1000 K and 1 bar, and all else is at 0 K.", "Only the nearest neighbours are listed, so longer bonds may be left out.", "The remaining notes are on the crystal's structure and ground state.", "Without spin–orbit coupling, a narrow gap in r²SCAN+rVV10 of a compound of Sb, Te, Hg or Tl can be too wide as well as too narrow."], "caution": "Some of these results are doubtful; see the notes after them.", "values": {"host_band_gap_eV": 0.9, "stable_charges": [1, -1], "further_charges_may_be_stable": true, "transition_levels": [{"charges": "+1/-1", "above_valence_band_eV": 0.71, "below_conduction_band_eV": 0.18}], "formation_energy_with_fermi_level_at_valence_band_top_eV": {"+1": 0.61, "0": 1.42, "-1": 2.04}, "formation_energy_with_fermi_level_in_mid_gap_eV": 1.06, "growth_for_these_energies": {"favours_the_defect": "most", "chemical_potentials_from_elements_at_0_K_eV": {"Br": -1.29, "Te": -0.78}, "in_equilibrium_with": ["elemental Ge", "solid Ga₃Te₃Br from the Materials Project", "solid Ga₂GeTe from Alexandria"]}, "capture_of_a_carrier": {"charge_before": -1, "captures": "hole", "zero_phonon_line_eV": 0.62, "relaxation_energy_eV": 0.36, "mean_phonon_energy_meV": 14, "huang_rhys_factor": 25.0, "classical_barrier_to_nonradiative_capture_eV": 0.04, "emission_peak_if_radiative_eV": null, "emission_width_at_300_K_eV": null}}, "structure": {"cell": {"a": 4.05, "c": 35.078}, "sites": [["Ga", "6c", 0, 0, 0.2472], ["Ge", "6c", 0, 0, 0.178], ["Te", "6c", 0, 0, 0.3835]], "relaxed_in": "r²SCAN+rVV10", "starting_structure": "a calculated one from the Materials Project"}, "ground_state": {"method": "r²SCAN+rVV10", "program": "our DFT code", "energy_above_hull_meV_per_atom": 0, "magnetic_order": "none"}, "notes_on_the_results": {"notes": ["Charges from +1 to −1 were calculated, in a supercell of 48 atoms whose images lie 10.7 Å apart. There, at one mean-value k-point, away from Γ, VASP relaxed ten defect structures with PBEsol, and then, with r²SCAN+rVV10, the best at each charge that the defect held. A relaxation stops, often at its first step in the second functional, once it is predicted to gain under 4 meV more in the first or 8 meV in the second, and that gain is counted. One that runs out of steps may have up to 50 meV left. The size correction (after Kumagai and Oba) uses a static permittivity of 8.3 to 12.7 by axis, from our DFT code's perturbation theory with r²SCAN. That functional gives this crystal a direct gap of only 0.55 eV, so the permittivity is a rough one, from a coarse k-mesh that avoids the points of high symmetry.", "Aligned by the mean electrostatic potential, HSE06's valence-band top lies 0.15 eV below r²SCAN+rVV10's, and its conduction-band bottom 0.20 eV above r²SCAN+rVV10's, whose gap is 0.54 eV with the supercell's settings. These values leave out spin–orbit coupling, which narrows the ground state's gap by 0.07 eV. Unless it is said below, a deep level stays put while those edges move, so its depth changes by that edge's shift.", "The level (+1/−1) takes more than one electron at once, but there the charge 0 lies 0.10 eV higher, so near that a negative U isn't shown.", "At a charge of +1, it has 3 Ga at 2.68 Å, where Te had 3 Ga at 2.66 Å, and lies 0.4 Å off the site. At a charge of −1, it has 2 Ga at 2.55 Å, where Te had 3 Ga at 2.66 Å (of which 1 Ga is now 4.07 Å away), and lies 0.4 Å off the site, and one Ga atom has moved 1.5 Å away from the defect's site.", "At a charge of −1 the defect can capture a hole from the valence-band top, which frees 0.62 eV. The atoms then move, by 4.5 amu^½ Å in mass-weighted distance, and give 0.36 eV to phonons, so the emission peaks at 0.25 eV. By the forces that set off that motion, the phonons' mean energy is 14 meV, and so the Huang–Rhys factor is 25. That makes the band 0.17 eV wide at half its height in the cold, and 0.33 eV at 300 K. The two states' parabolas cross 0.04 eV up, which is the classical barrier to capture without light. Any error in HSE06's gap passes into these energies. This capture is at the level (0/−1), 0.62 eV above the valence-band top and 0.28 eV below the conduction-band bottom. That isn't among the levels above, since the state at a charge of 0 misses being stable by 0.10 eV where it comes nearest. In that state, with one unpaired electron and 36% of the atoms' spin on one Ga, it has 2 Ga at 2.56 Å, where Te had 3 Ga at 2.66 Å (of which 1 Ga is now 3.62 Å away), and lies 0.4 Å off the site, and one Ga atom has moved 1.0 Å away from the defect's site. Stiff modes rule the phonons' mean energy, so the Huang–Rhys factor is a lower bound. By these energies so much of what the capture frees goes to phonons that it would hardly give light, so its peak and width are only for information. In our tests in GaN, this method's emission peaks were 0.15 to 0.9 eV too low."]}, "run_times": {"this_property": ["Our DFT code, r²SCAN single point, 2 runs (6 atoms): 6 s (64 k-points) and 7 s (338 k-points) on 4 vCPUs (AMD EPYC).", "Our DFT code, r²SCAN single point with band energies, 3 runs (6 atoms): from 7 s (98 k-points, bands at 4 k-points) to 13 s (169 k-points, bands at 88 k-points) on 4 vCPUs (AMD EPYC), summing to 29 s.", "Our DFT code, HSE06 single point with band energies (6 atoms, 100 k-points, bands at 2 k-points): 15 min on 16 vCPUs (AMD EPYC).", "Our DFT code, r²SCAN DFPT permittivity and Born charges with their ground state (6 atoms, 64 k-points): 5.6 min on 4 vCPUs (AMD EPYC).", "Our DFT code, r²SCAN DFPT Γ-point phonons with their ground state (6 atoms, 64 k-points): 9.0 min on 4 vCPUs (AMD EPYC).", "pydefect, finite-size charge corrections, 10 runs: 2 to 3 s each on 4 vCPUs, summing to 21 s.", "Its runs, timed or not, include those on the perfect crystal, and any on an element, but not those behind its hull of competing phases."]}}